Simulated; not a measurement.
{"series": "recombinative desorption, as the strain changes (reaction: Cl* + H* → HCl(g); crystal: Ge; face: (001)-2×1; cover of the other sites: H; with both atoms from the first of two neighbouring top atoms that aren't dimerised (GeH–Cl and GeH–H))", "what_changes": "the strain", "about": "These values are gathered from the members' own records, and the series may have further members that aren't given here. A pair of members is compared in the methods that have both. The methods disagree on it if two put it in opposite orders, each by more than any stated margin, and it's otherwise too close to tell if one is within that margin. Signs are counted likewise. A percentage is null where the mean size is within the margin. Agreement between methods doesn't show that they're right.", "quantities": [{"quantity": "the barrier from the lowest earlier minimum on the surface to the saddle, in eV", "methods_and_checks": ["Plane-wave PAW DFT on slabs in the DFT code, with no zero-point terms. A learned potential proposed the structures, r²SCAN+rVV10 converged them, and any other method is a single point on those. This sort of step missed our check against measurements. Against 6 measured barriers to the desorption of H₂ from Si, Ge and diamond, and of HCl and HBr from Ge, with zero-point terms added and the lowest of our mechanisms for each, r²SCAN+rVV10 was off by 0.33 eV on average (15% of their mean size), and too high in 4. On the same structures the error was 0.34 eV (15%) in HSE06-D3(BJ), 0.43 eV (19%) in rev-vdW-DF2, 0.49 eV (21%) in RPBE. Of 8 differences over 0.3 eV between those cases, r²SCAN+rVV10 had the right sign in 8, and was off by 0.63 eV (39%) on average. Most of the references rest on desorption peaks with an assumed prefactor, and are uncertain by about 15%. The largest misses, on diamond, are each for one mechanism. RPBE has no dispersion term, so can put a state that dispersion binds, as it does a large adsorbed molecule, far too high. The methods' agreement is therefore also counted without it. A value “on a cluster” is a hybrid's on the slab, corrected to the named method on a cluster that is cut from it, and so isn't independent of that hybrid's."], "members": [{"member": "strained by −3.0% in its plane", "r²SCAN+rVV10": 1.85, "CCSD(T) on a cluster": 2.12, "HSE06-D3(BJ)": 1.95, "rev-vdW-DF2": 1.59, "RPBE": 1.55, "ωB97M-V": 2.16}, {"member": "strained by −1.5% in its plane", "r²SCAN+rVV10": 1.89, "CCSD(T) on a cluster": 2.15, "HSE06-D3(BJ)": 1.98, "rev-vdW-DF2": 1.63, "RPBE": 1.59, "ωB97M-V": 2.19}, {"member": "none", "r²SCAN+rVV10": 1.91, "CCSD(T) on a cluster": 2.18, "HSE06-D3(BJ)": 2.0, "rev-vdW-DF2": 1.66, "RPBE": 1.62, "ωB97M-V": 2.22}, {"member": "strained by +1.5% in its plane", "r²SCAN+rVV10": 1.93, "CCSD(T) on a cluster": 2.19, "HSE06-D3(BJ)": 2.02, "rev-vdW-DF2": 1.68, "RPBE": 1.64, "ωB97M-V": 2.23}], "agreement": {"margin": 0.03, "all methods but CCSD(T) on a cluster and RPBE": {"on_each_member's_sign": {"agree": 4, "disagree": 0}, "on_each_pair's_order": {"agree": 3, "disagree": 0, "too_close_to_tell": 3}}, "all methods": {"on_each_member's_sign": {"agree": 4, "disagree": 0}, "on_each_pair's_order": {"agree": 3, "disagree": 0, "too_close_to_tell": 3}}, "HSE06-D3(BJ) against r²SCAN+rVV10": {"on_each_member's_sign": {"agree": 4, "disagree": 0}, "on_each_pair's_order": {"agree": 3, "disagree": 0, "too_close_to_tell": 3}, "mean_difference": 0.0925, "mean_absolute_difference_as_percent_of_the_mean_size": 4.9, "mean_absolute_difference_in_changes_between_members_as_percent_of_their_mean_size": 11.5}, "rev-vdW-DF2 against r²SCAN+rVV10": {"on_each_member's_sign": {"agree": 4, "disagree": 0}, "on_each_pair's_order": {"agree": 4, "disagree": 0, "too_close_to_tell": 2}, "mean_difference": -0.255, "mean_absolute_difference_as_percent_of_the_mean_size": 13.5, "mean_absolute_difference_in_changes_between_members_as_percent_of_their_mean_size": 15.4}, "ωB97M-V against r²SCAN+rVV10": {"on_each_member's_sign": {"agree": 4, "disagree": 0}, "on_each_pair's_order": {"agree": 3, "disagree": 0, "too_close_to_tell": 3}, "mean_difference": 0.305, "mean_absolute_difference_as_percent_of_the_mean_size": 16.1, "mean_absolute_difference_in_changes_between_members_as_percent_of_their_mean_size": 15.4}, "CCSD(T) on a cluster against r²SCAN+rVV10": {"on_each_member's_sign": {"agree": 4, "disagree": 0}, "on_each_pair's_order": {"agree": 3, "disagree": 0, "too_close_to_tell": 3}, "mean_difference": 0.265, "mean_absolute_difference_as_percent_of_the_mean_size": 14.0, "mean_absolute_difference_in_changes_between_members_as_percent_of_their_mean_size": 15.4}, "RPBE against r²SCAN+rVV10": {"on_each_member's_sign": {"agree": 4, "disagree": 0}, "on_each_pair's_order": {"agree": 4, "disagree": 0, "too_close_to_tell": 2}, "mean_difference": -0.295, "mean_absolute_difference_as_percent_of_the_mean_size": 15.6, "mean_absolute_difference_in_changes_between_members_as_percent_of_their_mean_size": 15.4}}}, {"quantity": "the largest rise on the whole way from the reactants to the products, any desorption included, in eV", "methods_and_checks": ["Plane-wave PAW DFT on slabs in the DFT code, with no zero-point terms. A learned potential proposed the structures, r²SCAN+rVV10 converged them, and any other method is a single point on those. This sort of step missed our check against measurements. Against 6 measured barriers to the desorption of H₂ from Si, Ge and diamond, and of HCl and HBr from Ge, with zero-point terms added and the lowest of our mechanisms for each, r²SCAN+rVV10 was off by 0.33 eV on average (15% of their mean size), and too high in 4. On the same structures the error was 0.34 eV (15%) in HSE06-D3(BJ), 0.43 eV (19%) in rev-vdW-DF2, 0.49 eV (21%) in RPBE. Of 8 differences over 0.3 eV between those cases, r²SCAN+rVV10 had the right sign in 8, and was off by 0.63 eV (39%) on average. Most of the references rest on desorption peaks with an assumed prefactor, and are uncertain by about 15%. The largest misses, on diamond, are each for one mechanism. RPBE has no dispersion term, so can put a state that dispersion binds, as it does a large adsorbed molecule, far too high. The methods' agreement is therefore also counted without it. A value “on a cluster” is a hybrid's on the slab, corrected to the named method on a cluster that is cut from it, and so isn't independent of that hybrid's."], "members": [{"member": "strained by −3.0% in its plane", "r²SCAN+rVV10": 1.85, "CCSD(T) on a cluster": 2.12, "HSE06-D3(BJ)": 1.95, "rev-vdW-DF2": 1.59, "RPBE": 1.55, "ωB97M-V": 2.16}, {"member": "strained by −1.5% in its plane", "r²SCAN+rVV10": 1.89, "CCSD(T) on a cluster": 2.15, "HSE06-D3(BJ)": 1.98, "rev-vdW-DF2": 1.63, "RPBE": 1.59, "ωB97M-V": 2.19}, {"member": "none", "r²SCAN+rVV10": 1.91, "CCSD(T) on a cluster": 2.18, "HSE06-D3(BJ)": 2.0, "rev-vdW-DF2": 1.66, "RPBE": 1.62, "ωB97M-V": 2.22}, {"member": "strained by +1.5% in its plane", "r²SCAN+rVV10": 1.93, "CCSD(T) on a cluster": 2.19, "HSE06-D3(BJ)": 2.02, "rev-vdW-DF2": 1.68, "RPBE": 1.64, "ωB97M-V": 2.23}], "agreement": {"margin": 0.03, "all methods but CCSD(T) on a cluster and RPBE": {"on_each_member's_sign": {"agree": 4, "disagree": 0}, "on_each_pair's_order": {"agree": 3, "disagree": 0, "too_close_to_tell": 3}}, "all methods": {"on_each_member's_sign": {"agree": 4, "disagree": 0}, "on_each_pair's_order": {"agree": 3, "disagree": 0, "too_close_to_tell": 3}}, "HSE06-D3(BJ) against r²SCAN+rVV10": {"on_each_member's_sign": {"agree": 4, "disagree": 0}, "on_each_pair's_order": {"agree": 3, "disagree": 0, "too_close_to_tell": 3}, "mean_difference": 0.0925, "mean_absolute_difference_as_percent_of_the_mean_size": 4.9, "mean_absolute_difference_in_changes_between_members_as_percent_of_their_mean_size": 11.5}, "rev-vdW-DF2 against r²SCAN+rVV10": {"on_each_member's_sign": {"agree": 4, "disagree": 0}, "on_each_pair's_order": {"agree": 4, "disagree": 0, "too_close_to_tell": 2}, "mean_difference": -0.255, "mean_absolute_difference_as_percent_of_the_mean_size": 13.5, "mean_absolute_difference_in_changes_between_members_as_percent_of_their_mean_size": 15.4}, "ωB97M-V against r²SCAN+rVV10": {"on_each_member's_sign": {"agree": 4, "disagree": 0}, "on_each_pair's_order": {"agree": 3, "disagree": 0, "too_close_to_tell": 3}, "mean_difference": 0.305, "mean_absolute_difference_as_percent_of_the_mean_size": 16.1, "mean_absolute_difference_in_changes_between_members_as_percent_of_their_mean_size": 15.4}, "CCSD(T) on a cluster against r²SCAN+rVV10": {"on_each_member's_sign": {"agree": 4, "disagree": 0}, "on_each_pair's_order": {"agree": 3, "disagree": 0, "too_close_to_tell": 3}, "mean_difference": 0.265, "mean_absolute_difference_as_percent_of_the_mean_size": 14.0, "mean_absolute_difference_in_changes_between_members_as_percent_of_their_mean_size": 15.4}, "RPBE against r²SCAN+rVV10": {"on_each_member's_sign": {"agree": 4, "disagree": 0}, "on_each_pair's_order": {"agree": 4, "disagree": 0, "too_close_to_tell": 2}, "mean_difference": -0.295, "mean_absolute_difference_as_percent_of_the_mean_size": 15.6, "mean_absolute_difference_in_changes_between_members_as_percent_of_their_mean_size": 15.4}}}, {"quantity": "the reaction energy, in eV", "methods_and_checks": ["Plane-wave PAW DFT on slabs in the DFT code, with no zero-point terms. A learned potential proposed the structures, r²SCAN+rVV10 converged them, and any other method is a single point on those. This sort of step missed our check against measurements. Against 6 measured barriers to the desorption of H₂ from Si, Ge and diamond, and of HCl and HBr from Ge, with zero-point terms added and the lowest of our mechanisms for each, r²SCAN+rVV10 was off by 0.33 eV on average (15% of their mean size), and too high in 4. On the same structures the error was 0.34 eV (15%) in HSE06-D3(BJ), 0.43 eV (19%) in rev-vdW-DF2, 0.49 eV (21%) in RPBE. Of 8 differences over 0.3 eV between those cases, r²SCAN+rVV10 had the right sign in 8, and was off by 0.63 eV (39%) on average. Most of the references rest on desorption peaks with an assumed prefactor, and are uncertain by about 15%. The largest misses, on diamond, are each for one mechanism. RPBE has no dispersion term, so can put a state that dispersion binds, as it does a large adsorbed molecule, far too high. The methods' agreement is therefore also counted without it. A value “on a cluster” is a hybrid's on the slab, corrected to the named method on a cluster that is cut from it, and so isn't independent of that hybrid's."], "members": [{"member": "strained by −3.0% in its plane", "r²SCAN+rVV10": 1.42, "CCSD(T) on a cluster": 1.55, "HSE06-D3(BJ)": 1.44, "rev-vdW-DF2": 1.1, "RPBE": 0.74, "ωB97M-V": 1.55}, {"member": "strained by −1.5% in its plane", "r²SCAN+rVV10": 1.46, "CCSD(T) on a cluster": 1.59, "HSE06-D3(BJ)": 1.48, "rev-vdW-DF2": 1.15, "RPBE": 0.8, "ωB97M-V": 1.59}, {"member": "none", "r²SCAN+rVV10": 1.5, "CCSD(T) on a cluster": 1.62, "HSE06-D3(BJ)": 1.51, "rev-vdW-DF2": 1.18, "RPBE": 0.85, "ωB97M-V": 1.63}, {"member": "strained by +1.5% in its plane", "r²SCAN+rVV10": 1.53, "CCSD(T) on a cluster": 1.65, "HSE06-D3(BJ)": 1.53, "rev-vdW-DF2": 1.21, "RPBE": 0.89, "ωB97M-V": 1.66}], "agreement": {"margin": 0.03, "all methods but CCSD(T) on a cluster and RPBE": {"on_each_member's_sign": {"agree": 4, "disagree": 0}, "on_each_pair's_order": {"agree": 4, "disagree": 0, "too_close_to_tell": 2}}, "all methods": {"on_each_member's_sign": {"agree": 4, "disagree": 0}, "on_each_pair's_order": {"agree": 4, "disagree": 0, "too_close_to_tell": 2}}, "HSE06-D3(BJ) against r²SCAN+rVV10": {"on_each_member's_sign": {"agree": 4, "disagree": 0}, "on_each_pair's_order": {"agree": 4, "disagree": 0, "too_close_to_tell": 2}, "mean_difference": 0.0125, "mean_absolute_difference_as_percent_of_the_mean_size": 0.8, "mean_absolute_difference_in_changes_between_members_as_percent_of_their_mean_size": 18.9}, "rev-vdW-DF2 against r²SCAN+rVV10": {"on_each_member's_sign": {"agree": 4, "disagree": 0}, "on_each_pair's_order": {"agree": 4, "disagree": 0, "too_close_to_tell": 2}, "mean_difference": -0.318, "mean_absolute_difference_as_percent_of_the_mean_size": 21.5, "mean_absolute_difference_in_changes_between_members_as_percent_of_their_mean_size": 8.1}, "ωB97M-V against r²SCAN+rVV10": {"on_each_member's_sign": {"agree": 4, "disagree": 0}, "on_each_pair's_order": {"agree": 5, "disagree": 0, "too_close_to_tell": 1}, "mean_difference": 0.13, "mean_absolute_difference_as_percent_of_the_mean_size": 8.8, "mean_absolute_difference_in_changes_between_members_as_percent_of_their_mean_size": 0.0}, "CCSD(T) on a cluster against r²SCAN+rVV10": {"on_each_member's_sign": {"agree": 4, "disagree": 0}, "on_each_pair's_order": {"agree": 4, "disagree": 0, "too_close_to_tell": 2}, "mean_difference": 0.125, "mean_absolute_difference_as_percent_of_the_mean_size": 8.5, "mean_absolute_difference_in_changes_between_members_as_percent_of_their_mean_size": 10.8}, "RPBE against r²SCAN+rVV10": {"on_each_member's_sign": {"agree": 4, "disagree": 0}, "on_each_pair's_order": {"agree": 5, "disagree": 0, "too_close_to_tell": 1}, "mean_difference": -0.657, "mean_absolute_difference_as_percent_of_the_mean_size": 44.5, "mean_absolute_difference_in_changes_between_members_as_percent_of_their_mean_size": 35.1}}}]}